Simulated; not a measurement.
{"formula": "SrLa2Br8", "space_group": "C2/m", "property": "refractive index and optical absorption", "method": {"name": "r²SCAN+rVV10 by independent particles, moved to HSE06's gap, without excitons, local fields, phonons or spin–orbit coupling", "program": "dft", "known_error": "In our tests on 54 crystals with direct gaps over 1.2 eV, it missed the refractive index measured below the gap by 3% on average, while Abbe numbers were about a quarter too high, and absorption near the edge was often only half the measured."}, "notes": ["Local fields would lower the index and the absorption most for light polarised perpendicular to its layers. In our tests on four layered semiconductors, that index less the one within the layers was 0.2 to 0.6 too high, so a large birefringence may be half the real one, and a small one many times too small or of the wrong sign. r²SCAN+rVV10 misplaces the f levels of La, so the transitions from or to them are unreliable.", "The onsets rest on HSE06's gap, which is too narrow in such halides, and leave out excitons, which lower a real edge and so take back part of that error. In our tests on five, that gap lay from 1.5 eV under the measured edge of absorption to 0.3 above it.", "The remaining notes are on the crystal's structure and ground state.", "The gap of a halide in r²SCAN+rVV10 is typically 25 to 35% too narrow, by our tests."], "caution": "Some of these results are doubtful; see the notes after them.", "structure": {"cell": {"a": 21.577, "b": 4.335, "c": 7.705, "beta": 88.86}, "sites": [["Sr", "2a", 0, 0, 0], ["La", "4i", 0.3377, 0, 0.6692], ["Br", "4i", 0.1083, 0, 0.5479], ["Br", "4i", 0.1426, 0, 0.0433], ["Br", "4i", 0.2658, 0, 0.3144], ["Br", "4i", 0.4793, 0, 0.7399]], "relaxed_in": "r²SCAN+rVV10", "starting_structure": "a calculated one from the Alexandria database"}, "values": {"refractive_index_at_long_wavelengths": 1.93, "electronic_permittivity": 3.73, "refractive_index_at_589_nm": 1.98, "refractive_index_at_589_nm_by_polarisation": {"at 38° from c": 1.93, "at 37° from a": 1.99, "along b": 2.02}, "birefringence_at_long_wavelengths": 0.086, "birefringence_at_589_nm": 0.095, "abbe_number": 27, "onset_of_direct_absorption_at_1_per_μm_eV": 4.51, "onset_above_band_gap_eV": 0.18, "onset_of_direct_absorption_at_10_per_μm_eV": 4.88, "direct_absorption_at_589_nm_per_μm": 0, "efficiency_of_an_ideal_solar_cell_0.5_μm_thick_by_direct_absorption_percent": 0.0}, "ground_state": {"method": "r²SCAN+rVV10", "program": "dft", "energy_above_hull_meV_per_atom": 52, "magnetic_order": "none"}, "notes_on_the_results": {"notes": ["Every transition is moved up by 0.85 eV, which makes the least direct gap 4.37 eV, as in HSE06. The band gap in HSE06 is 4.33 eV, and without phonons nothing is absorbed between the two.", "The transition across r²SCAN+rVV10's least direct gap, at Γ, is forbidden or nearly so: its Kane energy 2|p|²/m is under 0.01 eV. The first transition at that point whose mean Kane energy is 1 eV or more lies 1.57 eV higher.", "Some polarisation reaches 1 per μm at 4.46 eV, and at 4.58 eV all of them do, a spread of 0.12 eV. The first polarisation lies at 44° from a and the last at 29° from c, 74° apart.", "Up to 11 eV, the mean ε₂, smoothed by 0.1 eV, has a peak of 6.8 at 7.8 eV.", "Spin–orbit coupling, which is left out, narrows the least direct gap by 0.11 eV, and may move the onsets by as much."]}, "run_times": {"this_property": ["HSE06 single point with band energies (11 atoms, 25 k-points, bands at 5 k-points): 20 s on 16 vCPUs (Intel Xeon).", "r²SCAN+rVV10 single point with independent-particle optics (11 atoms, 60 k-points, 30-point k-mesh for the optics, 136 bands, k·p interpolation between the k-points): 83 s on 4 vCPUs (Intel Xeon).", "r²SCAN+rVV10 single point with independent-particle optics (11 atoms, 60 k-points, 1 k-point for the optics, 59 empty bands): 37 s on 4 vCPUs (Intel Xeon).", "Together these used 13 vCPU-minutes."]}}